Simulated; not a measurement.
{"material": "amorphous SiO₂/largely crystalline HfO₂ with an oxide layer of 75% Al and 25% P", "family": "dipole layers between amorphous silica and largely crystalline hafnia", "design": {"dopant": "Al", "codopant": "P", "share": 25}, "added_cations_1e14_per_cm2": {"Al": 5.44, "P": 1.81}, "method": "Learned potentials made this structure. NEP89 quenched the two films, and PET-MAD relaxed them, and then, with every mass set to 25 u, melted the middle of the stack at 5000 K, held it at 3200 K for 4.5 ps, cooled it to 1400 K in 9 ps and then to 100 K, and relaxed it. r²SCAN at 500 eV (PAW, Γ point, dipole correction) then relaxed it for up to 12 steps, towards 0.12 eV/Å. Atoms tagged 0 stayed where the potentials put them, and those tagged 2 moved as one body. The undoped stacks' and crystalline oxides' values were calculated beforehand in the DFT code, with the same PAW files. A threshold shift is the vacuum step of a blank, which is the same stack with a layer of HfO₂, less this stack's. In trials with P alone, no chain of bonds joined the silica to the hafnia in 3 of 16 cells. The shift of such a cell is that of two separate faces with the oxide between them, and not of a bonded gate stack.", "check_against_measurements": "This method missed its check: for six elements, differences between mean shifts were 0.32 V off, where 0.25 was allowed and predicting no change gives 0.44. That supports a large change's direction, and not its size. The other quantities are unchecked. Measured with Al alone, in other stacks: +40 mV for each 10¹⁴/cm² (Suarez-Segovia et al., IEEE Electron Device Letters), and +0.12 V for 0.56 nm of its oxide (Zheng et al., IEEE Transactions on Electron Devices, 2022). No measured shift was compared for P.", "limits": "There is no silicon channel, gate metal or fixed charge, and the layer was put at the interface by hand. The potentials have no explicit long-range electrostatics. PET-MAD's energies favour large dipoles more than r²SCAN's do, so it probably exaggerates differences between layers. The slab's free faces can set its gap. The melt's height is fixed by an assumed volume for each oxide, which the added thickness mostly repeats.", "note": "This is one small glass. Its step scatters from glass to glass by 0.6 to 1.2 V, depending on the layer, so only the mean of many is a prediction. A state's shares are as the DFT code divides it among the atoms, and another division would give other shares.", "zero_of_the_shifts": "The blank only adds HfO₂ to HfO₂, which should shift nothing, yet its vacuum step lies 0.26 ± 0.05 V from that of the stack with no layer, for an unknown cause. So the zero of these shifts is unsure by about that much, and those from the blank were mostly more negative than the measured ones.", "threshold_shift_of_all_cells_V": {"mean": 0.041, "standard_error": 0.094, "cells": 127, "mean_from_the_stack_with_no_layer": 0.302}, "r2SCAN": {"vacuum_step_hafnia_less_silica_eV": -2.472, "slab_gap_eV": 3.94, "highest_filled_state_shares": {"O": 0.96, "Si": 0.04, "Hf": 0.0, "Al": 0.0, "P": 0.0}, "lowest_empty_state_shares": {"O": 0.39, "Si": 0.0, "Hf": 0.61, "Al": 0.0, "P": 0.0}, "threshold_shift_V": 0.611, "largest_force_left_eV_per_angstrom": 0.09, "dopants": {"Al": {"effective_coordination_number": 3.98, "oxygen_bond_angstrom": 1.796, "share_of_its_oxygens_on_Si": 0.11, "share_of_its_oxygens_on_Hf": 0.53}, "P": {"effective_coordination_number": 4.0, "oxygen_bond_angstrom": 1.538, "share_of_its_oxygens_on_Si": 0.0, "share_of_its_oxygens_on_Hf": 0.38}}, "Si_O_Si_bridges": 47, "oxygens_on_one_Si": 2, "O_O_bonds": 0}, "structure_from_the_learned_potentials": {"cell_angstrom": [10.5, 10.5, 29.0], "elements": "O O O O Si O Si O O O O O Si O O Si Si Si O Si Si O O O Si O Si O O Si O O O Si O O O O O Si Si O O Si O O O O O Si Si O O O O O O Si Si O Si O O O Si Si O O Si O O Si O Hf Hf O O O O O O O O O O O O Hf O O Hf Hf O O O Hf Hf O O Hf O Hf Hf O Hf Hf Hf Hf O O Hf O Hf O O O O O O O O O O Hf O O O O Hf Hf Hf Hf O O O O Hf O Hf O O Hf O O O Al O Al O Al O O O Al Al P O O P O O O Al O O O", "tags": "0100111100100001010001101111000100100000111011001000101111110001101011012121122222111221122212221112111211211122221211112111212221121222222121111111111111111111111111", "positions_angstrom": [[7.958, 3.794, 7.667], [6.177, 8.441, 10.015], [5.118, 6.359, 5.367], [9.864, 5.05, 6.116], [2.833, 9.859, 9.532], [0.868, 2.996, 9.882], [3.53, 4.151, 10.937], [6.28, 9.951, 12.075], [9.252, 0.925, 7.819], [0.346, 1.408, 5.686], [4.999, 4.087, 11.59], [6.62, 9.999, 7.681], [1.799, 3.466, 8.63], [5.679, 4.941, 7.456], [5.818, 0.955, 5.508], [1.195, 8.354, 11.516], [1.825, 1.175, 6.363], [6.031, 8.375, 11.647], [1.164, 7.209, 6.574], [4.845, 2.131, 6.059], [5.746, 4.946, 5.823], [6.557, 3.562, 9.707], [6.722, 2.14, 11.893], [1.703, 10.051, 6.369], [1.668, 2.001, 10.91], [4.577, 7.796, 12.058], [8.222, 6.236, 11.931], [7.533, 4.738, 11.907], [5.318, 7.782, 7.697], [0.31, 5.913, 7.148], [3.46, 8.271, 6.022], [2.737, 2.939, 11.686], [8.858, 8.914, 8.848], [5.643, 9.071, 8.63], [2.511, 9.087, 10.902], [2.117, 8.838, 8.447], [7.311, 4.863, 5.358], [4.976, 3.59, 5.307], [1.847, 2.175, 7.651], [2.095, 8.552, 6.849], [9.496, 7.504, 9.443], [0.207, 9.354, 12.319], [7.591, 0.518, 9.984], [9.296, 1.217, 6.189], [9.54, 6.226, 12.854], [3.25, 3.862, 9.33], [4.357, 10.012, 8.948], [9.771, 6.56, 8.173], [8.523, 6.634, 10.38], [6.4, 3.652, 8.14], [5.002, 7.804, 6.097], [8.697, 2.614, 5.613], [0.355, 7.716, 10.298], [8.28, 0.032, 5.64], [10.12, 0.221, 10.159], [8.685, 0.521, 12.394], [3.111, 5.673, 11.253], [8.891, 0.02, 9.116], [7.269, 0.652, 11.589], [1.879, 7.402, 12.608], [6.719, 10.214, 6.044], [3.318, 1.574, 5.785], [5.481, 2.404, 7.569], [0.715, 1.43, 12.085], [10.148, 0.258, 11.785], [8.514, 4.124, 6.171], [2.387, 0.874, 9.952], [6.064, 8.851, 5.419], [6.509, 3.644, 11.31], [7.128, 7.395, 12.33], [1.253, 4.799, 7.88], [3.382, 6.754, 12.452], [6.204, 2.407, 21.869], [9.18, 9.24, 19.382], [7.669, 2.404, 23.262], [10.185, 0.405, 19.898], [9.981, 4.26, 20.061], [0.951, 5.907, 21.873], [0.952, 9.411, 21.869], [0.954, 2.41, 21.879], [8.927, 9.42, 21.672], [3.716, 7.661, 23.628], [7.126, 1.75, 18.712], [3.18, 4.27, 15.806], [2.286, 1.515, 14.691], [6.522, 4.152, 23.691], [3.679, 9.421, 21.673], [0.878, 1.096, 18.258], [10.044, 5.911, 17.973], [3.714, 4.159, 23.639], [5.092, 7.655, 22.163], [7.674, 5.904, 23.261], [8.55, 5.027, 14.917], [1.277, 7.66, 23.681], [8.93, 2.408, 21.68], [5.086, 0.657, 22.161], [8.322, 1.536, 16.987], [1.121, 9.722, 14.99], [4.546, 9.528, 17.724], [10.336, 0.66, 22.164], [4.92, 0.695, 19.9], [1.22, 7.152, 17.574], [3.655, 9.331, 19.565], [6.527, 7.655, 23.687], [0.502, 4.123, 18.231], [5.602, 0.787, 17.75], [7.674, 9.409, 23.258], [3.601, 2.344, 19.613], [2.414, 0.437, 19.461], [0.94, 2.899, 16.722], [2.424, 5.907, 23.258], [6.201, 9.406, 21.873], [2.422, 2.408, 23.267], [8.961, 4.159, 23.635], [1.731, 2.788, 19.17], [1.27, 0.657, 23.69], [7.384, 4.596, 19.656], [7.775, 7.73, 18.961], [9.999, 0.63, 16.538], [4.856, 7.668, 20.064], [8.961, 0.656, 23.637], [4.767, 5.522, 17.819], [4.442, 4.12, 20.079], [3.827, 6.0, 19.403], [6.518, 0.657, 23.687], [2.488, 7.834, 19.037], [3.712, 0.66, 23.635], [1.273, 4.161, 23.693], [10.339, 7.66, 22.16], [8.278, 2.923, 19.815], [7.437, 8.066, 16.843], [10.338, 4.156, 22.167], [5.817, 8.149, 15.86], [8.928, 5.91, 21.676], [8.966, 7.661, 23.629], [3.681, 5.905, 21.675], [2.423, 9.412, 23.257], [3.679, 2.412, 21.681], [5.086, 4.153, 22.167], [10.124, 7.607, 20.08], [6.203, 5.903, 21.876], [8.727, 6.069, 19.526], [3.6, 9.875, 15.122], [6.599, 1.136, 16.131], [0.082, 8.901, 17.732], [2.434, 5.849, 15.117], [2.033, 5.416, 18.466], [10.198, 9.468, 16.004], [2.217, 0.363, 16.902], [10.184, 5.582, 14.355], [4.5, 2.51, 17.699], [9.668, 2.38, 18.457], [2.918, 7.301, 16.352], [1.854, 3.166, 15.242], [4.69, 4.17, 16.737], [7.618, 4.754, 16.093], [7.572, 5.998, 16.998], [0.726, 6.48, 15.602], [2.299, 0.14, 15.377], [3.627, 6.152, 13.902], [1.108, 4.463, 14.302], [8.844, 8.504, 15.591], [4.181, 8.544, 16.174], [6.188, 4.303, 15.75], [7.849, 9.977, 17.869], [8.287, 3.589, 16.854]]}, "structure_after_r2SCAN": {"cell_angstrom": [10.5, 10.5, 29.0], "elements": "O O O O Si O Si O O O O O Si O O Si Si Si O Si Si O O O Si O Si O O Si O O O Si O O O O O Si Si O O Si O O O O O Si Si O O O O O O Si Si O Si O O O Si Si O O Si O O Si O Hf Hf O O O O O O O O O O O O Hf O O Hf Hf O O O Hf Hf O O Hf O Hf Hf O Hf Hf Hf Hf O O Hf O Hf O O O O O O O O O O Hf O O O O Hf Hf Hf Hf O O O O Hf O Hf O O Hf O O O Al O Al O Al O O O Al Al P O O P O O O Al O O O", "tags": "0100111100100001010001101111000100100000111011001000101111110001101011012121122222111221122212221112111211211122221211112111212221121222222121111111111111111111111111", "positions_angstrom": [[7.958, 3.794, 7.667], [6.124, 8.426, 10.032], [5.118, 6.359, 5.367], [9.864, 5.05, 6.116], [2.832, 9.86, 9.53], [0.851, 2.992, 9.867], [3.501, 4.141, 10.944], [6.243, 9.935, 12.084], [9.252, 0.925, 7.819], [0.346, 1.408, 5.686], [4.965, 4.051, 11.594], [6.62, 9.999, 7.681], [1.799, 3.466, 8.63], [5.679, 4.941, 7.456], [5.818, 0.955, 5.508], [1.188, 8.358, 11.498], [1.825, 1.175, 6.363], [5.977, 8.36, 11.661], [1.164, 7.209, 6.574], [4.845, 2.131, 6.059], [5.746, 4.946, 5.823], [6.535, 3.528, 9.704], [6.701, 2.119, 11.899], [1.703, 10.051, 6.369], [1.638, 2.001, 10.904], [4.54, 7.763, 12.129], [8.157, 6.222, 11.892], [7.483, 4.726, 11.868], [5.318, 7.782, 7.697], [0.31, 5.913, 7.148], [3.46, 8.271, 6.022], [2.682, 2.954, 11.702], [8.858, 8.914, 8.848], [5.643, 9.071, 8.63], [2.516, 9.077, 10.899], [2.117, 8.838, 8.447], [7.311, 4.863, 5.358], [4.976, 3.59, 5.307], [1.847, 2.175, 7.651], [2.095, 8.552, 6.849], [9.485, 7.503, 9.436], [0.201, 9.362, 12.295], [7.568, 0.492, 9.987], [9.296, 1.217, 6.189], [9.453, 6.18, 12.836], [3.242, 3.85, 9.341], [4.357, 10.012, 8.948], [9.771, 6.56, 8.173], [8.487, 6.653, 10.363], [6.4, 3.652, 8.14], [5.002, 7.804, 6.097], [8.697, 2.614, 5.613], [0.341, 7.711, 10.294], [8.28, 0.032, 5.64], [10.1, 0.231, 10.148], [8.656, 0.494, 12.397], [3.088, 5.669, 11.247], [8.872, 0.019, 9.108], [7.238, 0.628, 11.587], [1.838, 7.396, 12.601], [6.719, 10.214, 6.044], [3.318, 1.574, 5.785], [5.481, 2.404, 7.569], [0.662, 1.45, 12.074], [10.121, 0.256, 11.767], [8.514, 4.124, 6.171], [2.378, 0.87, 9.97], [6.064, 8.851, 5.419], [6.471, 3.613, 11.298], [7.08, 7.377, 12.327], [1.253, 4.799, 7.88], [3.327, 6.722, 12.474], [5.863, 2.13, 21.779], [8.872, 8.972, 19.274], [7.327, 2.128, 23.172], [9.838, 0.158, 19.824], [9.692, 3.983, 19.96], [0.61, 5.631, 21.782], [0.61, 9.135, 21.779], [0.612, 2.134, 21.788], [8.585, 9.144, 21.581], [3.374, 7.384, 23.538], [6.867, 1.48, 18.575], [2.954, 4.052, 15.719], [2.058, 1.298, 14.624], [6.18, 3.876, 23.601], [3.337, 9.145, 21.582], [0.586, 0.824, 18.184], [9.773, 5.656, 17.887], [3.372, 3.882, 23.548], [4.75, 7.379, 22.072], [7.332, 5.627, 23.17], [8.328, 4.83, 14.805], [0.935, 7.383, 23.591], [8.588, 2.131, 21.589], [4.744, 0.381, 22.071], [8.054, 1.293, 16.839], [0.893, 9.502, 14.948], [4.279, 9.262, 17.64], [9.994, 0.384, 22.074], [4.628, 0.431, 19.808], [0.95, 6.898, 17.512], [3.373, 9.065, 19.469], [6.185, 7.378, 23.597], [0.226, 3.862, 18.114], [5.328, 0.535, 17.644], [7.332, 9.132, 23.168], [3.309, 2.069, 19.508], [2.107, 0.162, 19.406], [0.661, 2.69, 16.582], [2.082, 5.631, 23.168], [5.859, 9.13, 21.782], [2.081, 2.132, 23.176], [8.62, 3.882, 23.545], [1.446, 2.516, 19.054], [0.928, 0.381, 23.6], [7.111, 4.288, 19.548], [7.483, 7.455, 18.851], [9.736, 0.363, 16.462], [4.558, 7.4, 19.981], [8.619, 0.38, 23.546], [4.529, 5.247, 17.755], [4.12, 3.848, 19.999], [3.542, 5.73, 19.303], [6.177, 0.381, 23.597], [2.191, 7.579, 18.986], [3.37, 0.384, 23.544], [0.931, 3.885, 23.603], [9.997, 7.384, 22.069], [8.019, 2.627, 19.701], [7.184, 7.815, 16.725], [9.996, 3.88, 22.077], [5.567, 7.924, 15.754], [8.587, 5.633, 21.585], [8.624, 7.385, 23.538], [3.339, 5.628, 21.585], [2.081, 9.135, 23.166], [3.337, 2.136, 21.59], [4.744, 3.877, 22.076], [9.794, 7.333, 19.998], [5.861, 5.626, 21.786], [8.423, 5.792, 19.412], [3.363, 9.664, 15.062], [6.315, 0.881, 16.029], [-0.178, 8.664, 17.674], [2.233, 5.653, 15.05], [1.764, 5.152, 18.365], [9.962, 9.209, 15.928], [1.981, 0.171, 16.846], [9.985, 5.406, 14.292], [4.245, 2.275, 17.61], [9.395, 2.118, 18.328], [2.678, 7.075, 16.329], [1.625, 2.964, 15.136], [4.46, 3.92, 16.642], [7.384, 4.521, 15.963], [7.328, 5.742, 16.899], [0.504, 6.281, 15.547], [2.064, -0.069, 15.32], [3.482, 6.048, 13.911], [0.904, 4.292, 14.22], [8.618, 8.243, 15.51], [3.93, 8.301, 16.076], [5.95, 4.071, 15.63], [7.57, 9.704, 17.764], [8.051, 3.339, 16.706]]}, "run_times": ["melt and quench of 2 cells with the learned potential PET-MAD, 64 runs (166 atoms): 2,057 to 5,194 s each on 4 vCPUs (AMD EPYC, Intel Xeon).", "r²SCAN relaxation, 127 runs (166 atoms): 99 to 726 s each on 16 vCPUs (AMD EPYC, Intel Xeon).", "HSE06 single point, 4 runs (166 atoms): 439 to 823 s each on 16 vCPUs (AMD EPYC, Intel Xeon)."]}